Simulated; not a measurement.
{"formula": "Ti2V4Al3", "space_group": "C2/m", "property": "magnetic moments under pressure", "method": {"name": "r²SCAN, from cells of slightly less and more volume with the shape and atoms relaxed, at 0 K", "program": "dft", "known_error": "In our tests of r²SCAN on three strongly magnetic metals, the net moment's fall with pressure was within 12% of the measured one in two of them, but three times too small in YFe₂, and in 29 crystals whose d ln m/d ln V was 1 or more, another meta-GGA found no magnetic order in half, and typically differed by a factor of two in the rest."}, "notes": ["r²SCAN can give V, Cr or Mn moments that are too large, or that the real metal lacks, and may then make it far too soft. In one test, on ten metals in which a third or more of the atoms were of those elements and had at least 1 μB, three bulk moduli were 24 to 43% below the measured ones, and the rest within 18%.", "The remaining notes are on the crystal's structure and ground state.", "r²SCAN can give a metal moments that are too large, or that the real one lacks, and can choose the wrong order.", "r²SCAN's large moments on V made several metals' volumes over 5% too large in our tests."], "caution": "The crystal's structure or ground state is in some doubt; see the notes after the results.", "values": {"log_moment_slope_with_log_volume": 1.89, "hydrostatic_bulk_modulus_GPa": 120}, "structure": {"cell": {"a": 9.295, "b": 4.348, "c": 8.067, "beta": 122.84}, "sites": [["Ti", "4i", 0.3254, 0, 0.7771], ["V", "4i", -0.0002, 0, 0.6622], ["V", "4i", 0.3417, 0, 0.1148], ["Al", "2a", 0, 0, 0], ["Al", "4i", 0.3428, 0, 0.4501]], "relaxed_in": "r²SCAN", "starting_structure": "a calculated one from the Alexandria database"}, "ground_state": {"method": "r²SCAN", "program": "dft", "energy_above_hull_meV_per_atom": 90, "magnetic_order": "antiferromagnetic"}, "notes_on_the_results": {"notes": ["With 2% less and more volume (steps of 0.02 in ln V), and the shape and atoms relaxed, in the same magnetic order, the pressure changes by +2.49 and −2.29 GPa, which is a bulk modulus of 120 GPa. Each 1% of volume changes a by 0.35%, b by 0.32% and c by 0.34%, and the angles too.", "The integral of the spin density's size, which is 1.01 μB per atom, changes by −3.86% when squeezed and by +3.70% when stretched, so d ln m/d ln V is 1.89.", "The remaining notes are on the crystal's structure and ground state.", "The crystal's relaxation moved far from the starting structure."]}, "run_times": {"this_property": ["r²SCAN relaxation in a fixed cell, 9 runs (18 atoms, 324 k-points, spin-polarised): from 26 s (2 steps) to 88 s (4 steps) on 16 vCPUs, summing to 9.6 min."]}}